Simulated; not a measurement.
{"formula": "Eu5Sn3H", "space_group": "I4/mcm", "property": "relaxed structure and formation energy", "method": {"name": "r²SCAN", "program": "dft", "known_error": "On alloys and other crystals with few anions or none in our tests, it missed measured formation enthalpies by 0.05 eV per atom and volumes by 1.5% on average. Its competing phases and elements may have used any of our builds. Put on one zero, their energies agreed within 0.13 meV per atom in nine of ten, but about one magnetic run in fifty ended in another state."}, "notes": ["A learned potential took the relaxation's first steps, and DFT finished it. No distortion of lower symmetry was looked for, except any that an order of spins or orbitals brings, so the crystal may be unstable against one.", "The hull is built from a list of measured and predicted phases of these elements, in the same method. Most of those were relaxed by a learned potential and then loosely by DFT, which in a few left the potential's cell as it was.", "A label such as Eu1 counts that element's sites, in the structure's order.", "Our list of phases has no other structure of this formula, so none was compared.", "r²SCAN can make the volume of a compound of divalent Eu 5% too small.", "r²SCAN can choose the wrong magnetic order in a metal."], "caution": "Some of these results are doubtful; see the notes after them.", "values": {"formation_energy_eV_per_atom": -0.783, "energy_above_hull_meV_per_atom": 0, "cohesive_energy_eV_per_atom": 3.34, "band_gap_eV": 0.0, "states_at_fermi_level_per_eV_per_atom": 1.14, "unenhanced_sommerfeld_coefficient_mJ_per_K2_per_mol_of_atoms": 2.69, "density_g_per_cm3": 6.9, "volume_Å3_per_atom": 29.85, "magnetic_order": "antiferromagnetic", "net_moment_μB_per_formula_unit": 0.0, "formation_energy_with_spin_orbit_eV_per_atom": -0.793, "band_gap_with_spin_orbit_eV": 0.0, "states_at_fermi_level_with_spin_orbit_per_eV_per_atom": null, "dimensions_of_bonding": 3, "is_polar": false, "nearest_neighbours_Å": {"Eu–H": 2.46, "Sn–Sn": 2.94, "Eu–Sn": 3.33}, "neighbours": {"Eu1": "6 Sn (4 at 3.33 and 2 at 3.80 Å) and 8 Eu at 3.90 Å", "Eu2": "1 H at 2.46 Å, 5 Sn (2 at 3.36, 1 at 3.42 and 2 at 3.48 Å) and 4 Eu (1 at 3.61, 2 at 3.90 and 1 at 3.91 Å)", "Sn1": "10 Eu (8 at 3.48 and 2 at 3.80 Å)", "Sn2": "1 Sn at 2.94 Å and 8 Eu (2 at 3.33, 4 at 3.36 and 2 at 3.42 Å)", "H": "4 Eu at 2.46 Å [HEu₄ tetrahedron, angles 105 to 112°]"}, "lowest_mixture_of_other_formulas": [{"formula": "Eu2Sn", "space_group": "P6_3/mmc", "share_of_atoms": 0.5, "formation_energy_eV_per_atom": -0.74, "structure_is_by_analogy": true}, {"formula": "EuSn", "space_group": "Cmcm", "share_of_atoms": 0.333, "formation_energy_eV_per_atom": -0.806, "structure_is_from": "the Materials Project"}, {"formula": "EuH2", "space_group": "Pnma", "share_of_atoms": 0.167, "formation_energy_eV_per_atom": -0.683, "structure_is_from": "the Materials Project"}], "energy_above_that_mixture_meV_per_atom": -31}, "structure": {"cell": {"a": 8.41, "c": 15.192}, "sites": [["Eu", "4c", 0, 0, 0], ["Eu", "16l", 0.1644, 0.6644, 0.1519], ["Sn", "4a", 0, 0, 0.25], ["Sn", "8h", 0.3766, 0.8766, 0], ["H", "4b", 0, 0.5, 0.25]], "relaxed_in": "r²SCAN", "before_relaxation": {"source": "a calculated one from the Materials Project", "space_group": "I4/mcm", "cell": {"a": 8.434, "c": 15.24}, "sites": [["Eu", "4c", 0, 0, 0], ["Eu", "16l", 0.1644, 0.6644, 0.1513], ["Sn", "4a", 0, 0, 0.25], ["Sn", "8h", 0.3767, 0.8767, 0], ["H", "4b", 0, 0.5, 0.25]]}}, "notes_on_the_results": {"notes": ["The values with spin–orbit coupling rest on a further run, with no atom moved and the spins started along c. All the others leave it out. The states vary steeply with energy near the Fermi level, so their average can be far from the density at that level itself.", "The states at the Fermi level are averaged over about 0.1 eV. Its bands overlap so little that this average may be what gives it most of them, so they and the Sommerfeld coefficient are only rough.", "The formation energy is relative to distorted bcc Eu (antiferromagnetic in r²SCAN), grey Sn and H₂ molecules.", "The relaxed crystal is itself among the listed phases, one from the Materials Project, and the Materials Project or the COD lists a sample in its space group.", "In its magnetic order, a distortion shifts atoms by up to 0.06 Å, which is averaged out in the structure that is given.", "It has no gap, as the valence and conduction bands overlap, by at least 0.17 eV. r²SCAN puts europium's filled 4f states too high, which often closes a gap. In that functional the crystal's electrons nearly fill whole bands, so the real one may well be a semiconductor."]}, "run_times": {"relaxation_and_ground_state": ["r²SCAN single point (18 atoms, 16 k-points, spin-polarised): 29 s on 4 vCPUs (AMD EPYC).", "r²SCAN relaxation, 2 runs (spin-polarised): 31 s (18 atoms, 75 k-points, 5 steps) and 1.9 min (36 atoms, 100 k-points, 4 steps) on 16 vCPUs (AMD EPYC).", "r²SCAN single point, 67 runs (spin-polarised): from 16 s to 3.6 min (both of those: 18 atoms, 5×5×5 k-mesh, light settings) on 16 vCPUs (AMD EPYC), summing to 65 min.", "r²SCAN single point with band energies (36 atoms, 100 k-points, bands at 43 k-points, spin-polarised): 2.9 min on 16 vCPUs (AMD EPYC).", "r²SCAN single point with density of states (36 atoms, 18 k-points, 144-point k-mesh for the density of states, spin-polarised): 74 s on 16 vCPUs (AMD EPYC).", "r²SCAN+SOC single point with density of states (36 atoms, 18 k-points, 144-point k-mesh for the density of states): 3.8 min on 16 vCPUs (AMD EPYC).", "Together these used 20 vCPU-hours."]}}